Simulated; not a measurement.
{"material": "amorphous In₅₃Ga₁₈Zn₁₅Sn₁₄ oxide", "nominal_atomic_percent": {"Ga": 7.21, "In": 21.24, "O": 59.92, "Sn": 5.61, "Zn": 6.01}, "how_its_cells_were_made": "The learned potential PET-MAD-S 1.6 cooled 6 melts of about 100 atoms (starting temperature 3100 to 3500 K) at 69 to 76 K/ps, with its pressure corrected to DFT's, to 45% of their starting temperature, and then to 300 K in a few ps. VASP, in r²SCAN+rVV10 without spin, then relaxed each glass's atoms and volume at 0 K. Springs kept the hot anions from pairing. So fast a quench leaves more disorder than a real glass has, and the composition may really crystallise or unmix.", "cell": "Number 4 of 6. One cell's values scatter about the glass's.", "atoms_in_the_cell": {"Ga": 8, "In": 22, "O": 61, "Sn": 5, "Zn": 6}, "structure": {"method": "A learned potential's quench, last relaxed in r²SCAN+rVV10 by our DFT code.", "cubic_cell_side_angstrom": 10.942, "positions_angstrom": {"Ga": [[3.2, 9.82, 7.18], [9.82, 2.9, 2.93], [0.14, 9.89, 6.32], [9.17, 0.73, 7.24], [7.76, 8.78, 1.24], [6.86, 5.82, 4.31], [4.81, 5.9, 1.56], [3.68, 1.5, 10.23]], "In": [[1.89, 4.72, 3.62], [0.61, 1.99, 8.64], [7.25, 6.13, 10.22], [10.01, 5.81, 1.55], [10.85, 6.03, 9.41], [7.29, 2.21, 9.13], [10.05, 10.57, 2.87], [0.75, 9.61, 9.67], [5.65, 9.84, 9.08], [4.25, 1.83, 3.22], [6.27, 10.36, 5.75], [4.4, 7.55, 4.41], [4.16, 9.37, 1.29], [6.67, 0.51, 0.76], [2.75, 10.02, 4.16], [1.31, 1.68, 5.27], [4.25, 1.83, 6.95], [1.38, 7.96, 1.51], [8.55, 8.61, 8.68], [7.14, 3.43, 1.8], [1.59, 6.95, 6.17], [5.07, 4.28, 8.94]], "O": [[10.18, 5.37, 7.59], [6.26, 2.57, 7.17], [9.32, 1.98, 8.56], [4.51, 10.81, 10.7], [0.87, 3.9, 9.67], [4.98, 9.53, 4.42], [4.01, 8.65, 8.49], [7.16, 4.3, 9.09], [2.9, 0.46, 5.86], [10.56, 1.48, 1.99], [5.42, 1.4, 4.92], [8.52, 3.72, 6.13], [9.22, 5.58, 10.64], [0.7, 10.6, 4.49], [5.6, 2.05, 1.75], [2.33, 8.61, 10.64], [4.82, 10.81, 7.38], [0.02, 0.88, 6.73], [5.2, 2.4, 9.75], [0.19, 7.02, 2.93], [0.59, 4.13, 2.02], [6.17, 9.65, 1.7], [8.09, 2.15, 3.45], [8.5, 6.27, 4.88], [10.34, 8.09, 9.66], [2.91, 8.54, 5.77], [3.31, 4.99, 10.03], [3.16, 0.2, 2.43], [1.05, 6.18, 0.33], [0.54, 5.52, 5.03], [7.27, 8.29, 10.42], [8.91, 9.52, 4.19], [3.13, 5.91, 4.89], [8.63, 7.48, 2.16], [1.09, 3.26, 6.91], [0.34, 0.62, 10.24], [6.1, 4.1, 4.39], [6.18, 4.99, 0.73], [0.63, 9.89, 1.53], [5.7, 6.58, 3.04], [5.71, 6.42, 5.73], [2.57, 2.27, 0.58], [2.74, 1.54, 8.62], [10.86, 8.14, 5.7], [8.67, 10.43, 1.18], [7.22, 0.12, 9.61], [8.0, 2.16, 0.3], [5.23, 6.36, 8.9], [2.78, 2.88, 4.22], [7.87, 6.73, 8.21], [8.84, 4.42, 2.51], [10.76, 2.92, 4.49], [1.44, 9.65, 7.7], [3.26, 4.94, 1.94], [7.9, 0.71, 5.95], [9.62, 9.93, 7.59], [1.92, 6.45, 8.22], [4.44, 7.35, 0.47], [6.8, 9.06, 7.39], [3.86, 3.95, 7.21], [3.04, 8.33, 2.79]], "Sn": [[3.43, 7.09, 9.63], [10.45, 4.19, 6.03], [9.61, 7.68, 4.11], [1.95, 4.25, 0.46], [7.14, 2.5, 5.25]], "Zn": [[2.17, 4.43, 8.14], [9.58, 1.02, 0.19], [4.55, 4.74, 5.59], [1.44, 0.79, 1.29], [6.15, 7.22, 7.39], [8.23, 4.96, 7.62]]}}, "density": {"method": "The volume that VASP's r²SCAN+rVV10 gave after the learned potential's quench.", "known_error": "It was 4% from the measured density (root mean square) in 45 oxide glasses and dense films.", "g_per_cm3": 6.4}, "thermal_conductivity": {"method": "Calculated by the harmonic theory of Allen and Feldman, in r²SCAN+rVV10 without spin, by our plane-wave PAW DFT code. That relaxed the cell's atoms again at its volume, to 0.003 eV/Å, and found its force constants by perturbation theory, at 500 eV and Γ. They were interpolated to 4×4×4 wavevectors, with the long-ranged forces of the Born charges. A mode's diffusivity sums its couplings to the others by the heat flux, and we gave that sum's delta function a Gaussian's standard deviation of 0.98 meV, which is four spacings of the lower half of the modes. The modes have Bose–Einstein statistics, and the structure is frozen at every temperature. Anharmonicity, the long free paths of sound waves, any electrons' heat and a film's interfaces are left out.", "known_error": "It usually reads low, and it failed its check on films. For about 55 bulk oxide glasses at room temperature, it gave a median 0.8 of the measured value, and 0.65 to 1.1 for eight in ten. About a quarter of those were measured as diffusivities, which we multiplied by our own heat capacities. For 19 oxide and nitride films the median was 0.8 too, but that range was 0.5 to 1.6, and it predicted the changes between one laboratory's films no better than assuming none. In–Zn and In–Ga–Zn oxides read 0.45 to 0.75, and no oxide of Hf or Zr could be checked. Other temperatures are nearly unchecked, and the cold values can be much lower still, as Si₃N₄'s was at 100 K.", "at_300_k_w_per_m_k": 0.784, "along_x_y_and_z_at_300_k_w_per_m_k": [0.796, 0.838, 0.718], "by_temperature_w_per_m_k": {"100 K": 0.442, "150 K": 0.58, "200 K": 0.675, "250 K": 0.74, "300 K": 0.784, "400 K": 0.838, "500 K": 0.867, "600 K": 0.884}}, "dielectric_response": {"method": "Perturbation theory in r²SCAN+rVV10 by our DFT code, on a shifted 2×2×2 mesh, with the ions' part from the harmonic modes at Γ. One soft mode can dominate that part in a cell.", "known_error": "These weren't themselves checked against measurements. In 356 oxide cells both constants were a median 2% above those of a method in VASP, whose static constant erred by about 25% against measured oxides. That one was 1.6 to 1.8 times too high for five of nine films with much La or Zr, and only 0.4 to 0.6 of the four highest measured constants, those of Nb₂O₅, SrTa₂O₆, LaLuO₃ and a bismuth borate.", "electronic_dielectric_constant": 4.23, "static_dielectric_constant": 14.3, "mean_born_charges_e": {"Ga": 2.94, "In": 3.24, "O": -2.09, "Sn": 4.01, "Zn": 2.16}}, "run_times": ["r²SCAN+rVV10 relaxation, perturbation theory with a field and Allen–Feldman sums in our DFT code (102 atoms): 481 s on 16 vCPUs (AMD EPYC)."]}